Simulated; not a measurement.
{"formula": "Cs2Ag2PaTe4", "space_group": "C2/m", "property": "effective masses", "method": {"name": "r²SCAN+rVV10 without spin–orbit coupling or phonons, as the bare bands' conductivity masses, averaged over each edge's carriers at 300 K", "program": "The DFT code and BoltzTraP2 26.3.1"}, "notes": ["A carrier's mass is the harmonic mean over directions.", "The distance to the next band is the least at one k-point, among the states within 0.1 eV of the edge.", "The masses are averaged over magnetic domains.", "The moments are held in their order, which a real crystal may have lost at 300 K. Another order, even of nearly the same energy, can halve or double a heavy mass.", "Values are capped at 50 mₑ. A heavier mass is only rough, and the interpolation's noise can make it far too light.", "In reality an actinide's 5f bands are much changed by spin–orbit coupling and by correlation, which are left out, so the figures for any edge that is made of them are only a rough guide.", "The remaining notes are on the crystal's structure and ground state.", "Few compounds of Pa have been made, so a missing competing phase is likelier than usual.", "A partly filled 5f shell has several states in r²SCAN, and a calculation can end in one that is up to 0.1 eV per atom above the lowest, with another gap and another ranking of the magnetic orders.", "With moments on an open 5f shell, the gap in r²SCAN+rVV10 was typically one to two thirds of HSE06's in our tests, both without spin–orbit coupling, which may narrow them.", "With spin–orbit coupling a gap in r²SCAN+rVV10 is usually too narrow, so it needn't be nearer the real one than the gap without.", "r²SCAN+rVV10 can choose the wrong magnetic order, or give one to a crystal that really has none."], "caution": "Some of these results are doubtful; see the notes after them.", "values": {"electron_mass_mₑ": 5.5, "electron_masses_by_direction_mₑ": {"at 14° from c": 3.5, "along b": 4.8, "at 14° from the normal to the bc plane": 23}, "electron_density_of_states_mass_mₑ": 5.3, "effective_density_of_conduction_states_at_300_K_per_cm3": 3.1e+20, "distance_to_the_next_conduction_band_of_its_spin_eV": 0.08, "hole_mass_mₑ": "over 50", "hole_masses_by_direction_mₑ": {"along b": "over 50", "at 7° from a": "over 50", "at 7° from the normal to the ab plane": "over 50"}, "hole_density_of_states_mass_mₑ": 20, "effective_density_of_valence_states_at_300_K_per_cm3": 2.3e+21, "distance_to_the_next_valence_band_of_its_spin_eV": 0.32}, "structure": {"cell": {"a": 16.547, "b": 4.557, "c": 8.921, "beta": 108.77}, "sites": [["Cs", "4i", 0.1352, 0, 0.5688], ["Ag", "4i", 0.3163, 0, 0.0139], ["Pa", "2a", 0, 0, 0], ["Te", "4i", 0.1933, 0, 0.1827], ["Te", "4i", 0.4849, 0, 0.2297]], "relaxed_in": "r²SCAN+rVV10", "starting_structure": "a calculated one from the Alexandria database"}, "ground_state": {"method": "r²SCAN+rVV10", "program": "dft", "energy_above_hull_meV_per_atom": 0, "magnetic_order": "antiferromagnetic"}, "notes_on_the_results": {"notes": ["Holes: 130 mₑ along b, 230 at 7° from a and 1300 at 7° from the normal to the ab plane, with a harmonic mean of 240. Their density-of-states mass, with all bands and valleys, is 20.3 mₑ. At the edge's own wavevector, the next band of its spin lies 0.86 eV lower. Among the states within 0.1 eV of the edge, that vertical distance falls to about 0.32 eV.", "The gap of these bands, 0.79 eV, is well under HSE06's, 1.34, so their edges may be other states than the real ones, or have other shapes.", "The magnetic cell is twice as large as the crystal's primitive cell. That folds the bands, so the next band can be the same one, brought from another wavevector.", "The remaining notes are on the crystal's structure and ground state.", "The ground state's moments on protactinium are the spins alone, without the orbital moments that spin–orbit coupling brings. The real moments on protactinium, and their order, may be quite different, or they may vanish.", "The ground state's band edges weren't searched for again with spin–orbit coupling, so its gap with that may be too wide."], "on_the_method": {"known_error": "We have no test on magnets or on bands as narrow as its electrons' and holes', whose masses depend strongly on the functional, and whose real carriers often hop as small polarons."}}, "run_times": {"this_property": ["r²SCAN+rVV10 single point with band energies, 6 runs (18 atoms, 64 k-points, spin-polarised): from 40 s (bands at 1 k-point) to 7.3 min (bands at 320 k-points) on 16 vCPUs, summing to 20 min.", "BoltzTraP2, band interpolation and Boltzmann transport (18 atoms, 12 bands, 447 irreducible k-points): 8 s on 4 vCPUs (AMD EPYC).", "Together these used 5.2 vCPU-hours."]}}